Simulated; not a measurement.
{"guest": "Cl", "face": "Ti(0001)", "about": "Cl in place of Ti, from the face inwards. That bears on whether it gathers at the face of a growing film of Ti, or is buried in it.", "method": "Plane-wave PAW DFT in VASP 6.6.1, with its usual datasets at 450 eV. rev-vdW-DF2 made the structures, from the proposals of the learned potential PET-MAD. RPBE, BEEF-vdW and r²SCAN+rVV10 are single points on those, with all lengths scaled to each one's own lattice. The face is an ideal one, in a small cell with no other defect, and energies are electronic unless they say otherwise. The slab is Ti42, 11.5 Å thick with its lowest 14 atoms held, in a cell of 0.51 nm² by 25 Å. Its k-mesh is 3×3 for structures and 5×5 for energies, which are extrapolated from a Gaussian smearing of 0.2 eV, and have a dipole correction. The slab's runs have no spin, and each state was tested for a magnet from one start in rev-vdW-DF2. Against rev-vdW-DF2's, lengths are +1.8% in RPBE, +0.7% in BEEF-vdW, +0.6% in r²SCAN+rVV10. The guest is counted from HCl less ½ H2, in the gas, and the atom that it replaces from solid Ti.", "search": "One Ti atom was replaced in each of 3 of its planes. At each site, PET-MAD relaxed 32 starts up to 1.5 Å off the site, and DFT the lowest one or two that stayed within 2.4 Å of it and left the other atoms on theirs. Any structure in which whole planes of the film had slid was set aside, even if lower, since these values are for the unfaulted film. The guest may be lower between the atoms, on top of the face, or where a neighbour has filled the site, none of which is sought here, and nor is any barrier.", "known_errors": ["Our check against measurements, mostly quoted ones, had only lone atoms in pure metals, with no halogen and only two on a lattice site. It added the interstitials' zero-point energies. For the deepest H's energy against the enthalpy of solution in the bulk, in 14 cases (H), rev-vdW-DF2 was off by a mean 0.11 eV (24% of their mean size), and by 21% in the changes between them, which met our mark. The first figure is 42% in RPBE, 52% in BEEF-vdW and 23% in r²SCAN+rVV10. For the face's state against the deepest, beside the enthalpy of segregation, in 15 cases (C, S, Si and H), rev-vdW-DF2 was off by a mean 0.29 eV (23% of their mean size), and by 56% in the changes between them, which missed our mark. The first figure is 25% in RPBE, 25% in BEEF-vdW and 30% in r²SCAN+rVV10. Those on a lattice site were off by 0.70 eV (50%) and 0.75 eV (79%), against measurements that we had marked beforehand as weak.", "In random samples, the differences between a case's states and tops moved by a mean 0.01 eV (1% of their mean size) and at most 0.10 eV, in 174 cases, with two more k-points each way in rev-vdW-DF2. Lone atoms' formation energies then moved by a mean 0.01 eV (1% of their mean size) and at most 0.14 eV, in 171 cases. The Bader charges' grid wasn't tested.", "Our DFT code, a second code with its own datasets, differed on the energies between states and tops by a mean 0.02 eV (1% of their mean size) and at most 0.14 eV, in 122 cases, and in r²SCAN+rVV10 by a mean 0.02 eV (1% of their mean size) and at most 0.15 eV, in 122 cases. It didn't repeat the formation energies.", "On lattice sites, a larger slab moved those differences in rev-vdW-DF2 by a mean 0.11 eV (13% of their mean size) and at most 0.53 eV, in 18 cases, and the formation energies by a mean 0.09 eV (5% of their mean size) and at most 0.59 eV, in 20 cases.", "Between the atoms, a larger slab moved those differences in rev-vdW-DF2 by a mean 0.08 eV (4% of their mean size) and at most 0.37 eV, in 9 cases, and the formation energies by a mean 0.05 eV (4% of their mean size) and at most 0.20 eV, in 9 cases.", "With three times the starts, on the same potential, 1 of 119 states and 1 of 15 tops were new or over 0.05 eV lower."], "sites": [{"site_under_the_outermost_atoms_Å": 0.0, "outcome": "No minimum was found with the guest on that site. DFT's starts ended 3 with the guest over 2.4 Å from the site."}, {"site_under_the_outermost_atoms_Å": 2.2, "the_guest_lies": "beside or over the vacancy, rather than in it", "formation_energy_eV": {"rev-vdW-DF2": 0.7, "RPBE": 1.61, "BEEF-vdW": 1.23, "r²SCAN+rVV10": 0.75, "range": "0.91 eV, 85% of their mean size", "signs": "agree"}, "energy_over_that_at_4.5_Å_eV": {"rev-vdW-DF2": -0.08, "RPBE": 0.04, "BEEF-vdW": 0.0, "r²SCAN+rVV10": -0.33, "range": "0.37 eV, 329% of their mean size", "signs": "differ"}, "in_rev-vdW-DF2": {"move_off_the_site_Å": 0.84, "height_over_the_clean_face's_outermost_atoms_Å": -2.65, "nearest_neighbours_Å": {"Ti": [2.41, 2.42, 2.47, 2.49, 2.52, 2.58, 2.65, 2.85]}, "bader_charge_e": -1.18, "largest_move_of_a_film_atom_Å": 1.4, "it_and_its_neighbours_Å": "Cl 0.00 0.00 -2.65; Ti -1.71 1.65 -2.25; Ti 1.37 -1.22 -1.06; Ti -1.30 -0.18 -4.74; Ti -1.85 -1.60 -2.22; Ti 1.14 2.12 -1.90; Ti 1.68 0.73 -4.46; Ti -0.88 0.12 -0.15; Ti 0.99 -2.14 -4.25"}}, {"site_under_the_outermost_atoms_Å": 4.5, "the_guest_lies": "beside or over the vacancy, rather than in it", "formation_energy_eV": {"rev-vdW-DF2": 0.78, "RPBE": 1.57, "BEEF-vdW": 1.22, "r²SCAN+rVV10": 1.08, "range": "0.79 eV, 68% of their mean size", "signs": "agree"}, "in_rev-vdW-DF2": {"move_off_the_site_Å": 0.89, "height_over_the_clean_face's_outermost_atoms_Å": -3.96, "nearest_neighbours_Å": {"Ti": [2.46, 2.53, 2.56, 2.58, 2.59, 2.8]}, "bader_charge_e": -1.04, "largest_move_of_a_film_atom_Å": 0.49, "it_and_its_neighbours_Å": "Cl 0.00 0.00 -3.96; Ti 1.73 -1.68 -4.44; Ti 1.44 -0.06 -1.88; Ti -0.85 1.81 -2.35; Ti -1.51 -0.97 -2.10; Ti 2.14 1.37 -4.47; Ti -1.07 -2.51 -4.58"}}], "doubts": ["Some of these results are doubtful; see the notes after them."], "notes_on_the_results": {"doubts": ["The clean slab is 0.02 eV lower with spin in rev-vdW-DF2, with a moment of 5.1 μB. Every method's energy includes that gain, and the structure wasn't relaxed with it.", "The state at 2.2 Å has a whole plane of the film shifted sideways by 0.3 Å, so its energy may depend on the slab's size.", "The state at 2.2 Å isn't the lowest that was found. A structure with one of the film's atoms moved by over 1.5 Å lies 0.62 eV lower, in rev-vdW-DF2 on the structures' mesh, and such structures weren't sought for themselves.", "The state at 4.5 Å has a whole plane of the film shifted sideways by 0.3 Å, so its energy may depend on the slab's size."]}, "run_times": ["rev-vdW-DF2 single points on a crystal at several volumes in VASP (2 atoms): 539 s on 16 vCPUs (AMD EPYC).", "RPBE single points on a crystal at several volumes in VASP (2 atoms): 63 s on 16 vCPUs (AMD EPYC).", "BEEF-vdW single points on a crystal at several volumes in VASP (2 atoms): 542 s on 16 vCPUs (AMD EPYC).", "r²SCAN+rVV10 single points on a crystal at several volumes in VASP (2 atoms): 160 s on 16 vCPUs (AMD EPYC).", "a search with the learned potential PET-MAD, 4 runs (42 atoms): 29 to 65 s each on 16 vCPUs (AMD EPYC).", "rev-vdW-DF2 relaxation of a slab in VASP, with the learned potential PET-MAD choosing the steps, 10 runs (42 atoms): 1,529 to 5,033 s each on 16 vCPUs (AMD EPYC, Intel Xeon).", "rev-vdW-DF2 single point on a slab in VASP, with Bader's charges by critic2, 3 runs (42 atoms): 1,237 to 3,614 s each on 16 vCPUs (AMD EPYC, Intel Xeon).", "RPBE, BEEF-vdW and r²SCAN+rVV10 single points on a slab in VASP, 3 runs (42 atoms): 4,766 to 7,223 s each on 16 vCPUs (AMD EPYC, Intel Xeon).", "rev-vdW-DF2 test for spin in VASP, 3 runs (42 atoms): 10,992 to 12,902 s each on 16 vCPUs (AMD EPYC).", "rev-vdW-DF2 relaxation of a molecule, and its single points in four functionals, in VASP, 2 runs (2 atoms): 132 to 182 s each on 16 vCPUs (AMD EPYC)."]}